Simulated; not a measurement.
{"formula": "TlCmS2", "space_group": "R-3m", "property": "refractive index and optical absorption", "method": {"name": "r²SCAN+rVV10 by independent particles, moved to HSE06's gap, without excitons, local fields, phonons or spin–orbit coupling", "program": "dft", "known_error": "We have no test on magnets, and in our tests on 54 other crystals with direct gaps over 1.2 eV, it missed the refractive index measured below the gap by 3% on average."}, "notes": ["Spin–orbit coupling, which is left out, narrows the band gap by an estimated 0.11 eV, and may move the onsets by as much.", "The onsets share the error of HSE06's gap. We have no test on such magnets, and in our tests on four magnetic dioxides of actinides HSE06 missed the measured gap by 0.3 eV on average.", "The remaining notes are on the crystal's structure and ground state.", "Nearly all the compounds of Cm from which the hull is built are copies of like elements' compounds, so a missing competing phase is likelier than usual.", "A non-collinear magnetic order, of which none was calculated, may be lower.", "The gap in r²SCAN+rVV10 is typically 20 to 30% too narrow, by our tests.", "With spin–orbit coupling a gap in r²SCAN+rVV10 is usually too narrow, so it needn't be nearer the real one than the gap without.", "r²SCAN+rVV10 can choose the wrong magnetic order, or give one to a crystal that really has none."], "caution": "Some of these results are doubtful; see the notes after them.", "values": {"refractive_index_at_long_wavelengths": 2.65, "electronic_permittivity": 7.04, "refractive_index_at_589_nm": 2.87, "refractive_index_at_589_nm_by_polarisation": {"across c": 2.87, "along c": 2.85}, "birefringence_at_long_wavelengths": 0.008, "birefringence_at_589_nm": 0.029, "abbe_number": null, "onset_of_direct_absorption_at_1_per_μm_eV": 3.03, "onset_above_band_gap_eV": 0.75, "onset_of_direct_absorption_at_10_per_μm_eV": 3.25, "direct_absorption_at_589_nm_per_μm": 0, "efficiency_of_an_ideal_solar_cell_0.5_μm_thick_by_direct_absorption_percent": 4.2}, "structure": {"cell": {"a": 4.078, "c": 22.317}, "sites": [["Tl", "3a", 0, 0, 0], ["Cm", "3b", 0, 0, 0.5], ["S", "6c", 0, 0, 0.2345]], "relaxed_in": "r²SCAN+rVV10", "starting_structure": "a guess, made by putting other elements into another crystal's structure, with its cell estimated from like compounds, by learned potentials and a fit to DFT's volumes"}, "ground_state": {"method": "r²SCAN+rVV10", "program": "dft", "energy_above_hull_meV_per_atom": 0, "magnetic_order": "antiferromagnetic"}, "notes_on_the_results": {"notes": ["Every transition is moved up by 0.43 eV, which makes the least direct gap 2.32 eV, as in HSE06. The band gap in HSE06 is 2.28 eV, and without phonons nothing is absorbed between the two.", "The transition across r²SCAN+rVV10's least direct gap is forbidden or nearly so: its Kane energy 2|p|²/m is under 0.01 eV. The first transition at that point whose mean Kane energy is 1 eV or more lies 0.82 eV higher.", "Direct absorption that is under 1 per μm, but can still matter in a thick piece, begins at the least direct gap of 2.32 eV.", "Some polarisation reaches 1 per μm at 2.98 eV, and at 3.10 eV all of them do, a spread of 0.11 eV. By axis, it is first reached at 3.06 eV across c and 3.01 eV along c.", "Up to 9 eV, the mean ε₂, smoothed by 0.1 eV, has a peak of 13 at 5.1 eV.", "The mean index rises by 0.1965 from 656 to 486 nm, for an Abbe number of 9.5, which doesn't count, since the crystal absorbs at or near those wavelengths.", "Sunlight (AM1.5G) offers 9.3 mA/cm² above the band gap of 2.28 eV, of which a film 500 nm thick on a mirror, with no reflection at its front, absorbs 2.4. With only the radiative loss of a perfect absorber with that gap, a film's efficiency would be 4.2%.", "In a magnet one shift for all transitions is crude, and those within an ion's own shell, which colour many such crystals, are missing. Its magnetic order, with its orbitals, has less symmetry than the given structure, and so adds to any difference between polarisations. Domains, or warmth, would average that part out. If p, d or f levels of Tl and Cm form a band edge, spin–orbit coupling mixes them, which can brighten a weak or forbidden transition, though not one that parity forbids, and can shrink the spread between polarisations. r²SCAN+rVV10 misplaces the f levels of Cm, so the transitions from or to them are unreliable.", "The order of its spins splits polarisations that the given structure makes alike, so the spread of the onsets is unsure, and the birefringence may owe something to that order.", "The remaining notes are on the crystal's structure and ground state.", "In rougher runs, whose k-points may differ, another magnetic order lies only 0.8 meV per Cm above the one that is given, and has a gap in r²SCAN+rVV10 that is about 0.4 eV wider."]}, "run_times": {"this_property": ["HSE06 single point with band energies (8 atoms, 36 k-points, bands at 7 k-points, spin-polarised): 3.0 min on 16 vCPUs (Intel Xeon).", "r²SCAN+rVV10 single point with independent-particle optics, 2 runs (8 atoms, 196 k-points, spin-polarised): 32 s (1 k-point for the optics, 39 empty bands) and 4.1 min (63 empty bands, k·p interpolation between the k-points) on 16 vCPUs (Intel Xeon).", "Together these used 2.1 vCPU-hours."]}}